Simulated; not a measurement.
{"formula": "V2O5", "space_group": "Pmmn", "property": "point defect", "of": {"defect": "Si on V's site"}, "method": {"name": "DD-RSH-CAM supercell at one k-point, with the atoms held where r²SCAN+rVV10 left them after a search in PBEsol, and corrected for its size", "program": "VASP 6.6.1, with our DFT code for the band gap and the permittivities, and pydefect 0.10.1 for the correction", "known_error": "Four deep acceptors' levels were 0.4 to 1.2 eV deeper than measured."}, "notes": ["Charges from +3 to −1 were calculated, in a supercell of 112 atoms whose images lie 11.0 Å apart. There, at one mean-value k-point, away from Γ, VASP relaxed 14 defect structures with PBEsol, and then, with r²SCAN+rVV10, the best at each charge that the defect held. A relaxation stops, often at its first step in the second functional, once it is predicted to gain under 4 meV more in the first or 8 meV in the second, and that gain is counted. One that runs out of steps may have up to 50 meV left. The size correction (after Kumagai and Oba) uses a static permittivity of 5 to 27 by axis.", "The remaining notes are on the crystal's structure and ground state.", "A real form can lie above another if it is made at high pressure or temperature. DFT can also misrank two forms, as r²SCAN puts rutile above anatase, and hcp Co above bcc.", "In our tests on thirteen oxides of pentavalent V, the gap in r²SCAN was from 13% narrower than the measured one to 30% wider, and more often wider."], "caution": "Some of these results are doubtful; see the notes after them.", "values": {"stable_charges": null, "transition_levels": null}, "structure": {"origin_choice": 2, "cell": {"a": 3.535, "b": 11.563, "c": 4.222}, "sites": [["V", "4e", 0.25, 0.1018, 0.1119], ["O", "2a", 0.25, 0.25, 0.0065], ["O", "4e", 0.25, 0.1032, 0.4852], ["O", "4e", 0.25, 0.5687, 0.9962]], "relaxed_in": "r²SCAN+rVV10", "starting_structure": "a measured one from the Crystallography Open Database"}, "ground_state": {"method": "r²SCAN+rVV10", "program": "our DFT code", "energy_above_hull_meV_per_atom": 13, "magnetic_order": "none"}, "notes_on_the_results": {"notes": ["VASP then ran DD-RSH-CAM on five of the defect's structures and on the perfect cell, with the atoms held. Those are the states that were stable in r²SCAN or might become so, and the hybrid hasn't tested any other charge. The valence-band top is the perfect cell's highest level, moved by r²SCAN's step from its k-point to the true top, and the gap of 4.5 eV is DD-RSH-CAM's by our DFT code. DD-RSH-CAM's share of exact exchange falls from 100% at short range to 19% at long range, which is the inverse of the crystal's electronic permittivity, and is half way between at 0.4 Å. Where a band edge is made of d levels whose shell isn't full, DD-RSH-CAM's gap can be far too wide: by 1 to 3 eV in the monoxides from MnO to NiO (Liu et al., 2020, J. Phys.: Condens. Matter 32, 015502). In our tests it is 0.7 eV too wide in TiO₂, whose shell is empty, and in LiCoO₂, whose cobalt has no moment, it is 6.5 eV where HSE06 gives 4.2.", "Its levels in DD-RSH-CAM aren't settled, since not every run finished soundly.", "Counting from the valence-band top, the study from r²SCAN+rVV10's energies, in HSE06's gap of 3.3 eV, has (+2/+1) at 1.18 eV; (+1/0) at 1.58 eV; (0/−1) at 1.94 eV. That puts (+2/+1) 2.08 eV, (+1/0) 1.69 eV and (0/−1) 1.32 eV below HSE06's conduction-band bottom.", "These further numbers aren't settled. By DD-RSH-CAM's own states, at +2, +1, 0 and −1, (+2/+1) lies 2.12 eV above the valence-band top, (+1/0) lies 2.22 eV above the valence-band top and (0/−1) lies 1.29 eV below the conduction-band bottom.", "The remaining notes are on the crystal's structure and ground state.", "The crystal's relaxation began in space group Pmn2_1 with 14 atoms in the primitive cell, and ended within 0.03 Å of the higher symmetry of space group Pmmn.", "The crystal lies 13 meV per atom above another structure of this formula, one from our own calculations in space group P4/n."]}, "run_times": {"this_property": ["Our DFT code, r²SCAN DFPT permittivity and Born charges with their ground state (14 atoms, 100 k-points, further k-points of its own for the field's response): 11 s on 16 vCPUs (AMD EPYC).", "Our DFT code, RPA@r²SCAN dielectric matrix at one q-point with its ground state (14 atoms, 4 k-points, 720 empty bands, 150 eV screening cutoff): 14 s on 16 vCPUs (AMD EPYC).", "Our DFT code, DD-RSH-CAM single point (14 atoms, 64 k-points): 45 s on 16 vCPUs (AMD EPYC).", "Our DFT code, DD-RSH-CAM's screened stand-in single point with band energies (14 atoms, 64 k-points, bands at 3 k-points): 68 s on 16 vCPUs (AMD EPYC).", "Our DFT code, r²SCAN single point, 2 runs (14 atoms): 6 s (48 k-points) and 9 s (224 k-points) on 4 vCPUs (AMD EPYC).", "Our DFT code, r²SCAN single point with band energies (14 atoms, 48 k-points, bands at 97 k-points): 7 s on 16 vCPUs (AMD EPYC).", "Our DFT code, r²SCAN single point with band energies, 3 runs (14 atoms): from 8 s (48 k-points, bands at 31 k-points) to 9 s (120 k-points, bands at 4 k-points) on 4 vCPUs (AMD EPYC), summing to 25 s.", "Our DFT code, HSE06 single point with band energies (14 atoms, 64 k-points, bands at 3 k-points): 49 s on 16 vCPUs (AMD EPYC).", "Our DFT code, r²SCAN DFPT Γ-point phonons, permittivity and Born charges with their ground state (14 atoms, 100 k-points, further k-points of its own for the field's response): 31 s on 16 vCPUs (AMD EPYC).", "pydefect, finite-size charge corrections, 18 runs: 2 to 3 s each on 4 vCPUs, summing to 47 s.", "Its runs, timed or not, include those on the perfect crystal, and the semilocal search for the defect's structures."]}}